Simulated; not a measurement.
{"formula": "AsOF", "space_group": "Cc", "property": "band gap", "method": {"name": "HSE06, without phonons or spin–orbit coupling, but for the values that name the coupling", "program": "dft"}, "notes": ["HSE06's band edges were sought on its k-mesh, at points where the ground state's bands lie at or near their edges, and where its own levels pointed to a narrower gap. So a place that symmetry doesn't fix is usually taken from those bands, and is only rough.", "Coordinates of k are in the reciprocal axes of the conventional cell."], "caution": "The crystal's structure or ground state is in some doubt; see the notes after the results.", "structure": {"cell": {"a": 4.548, "b": 9.196, "c": 4.556, "beta": 94}, "sites": [["As", "4a", 0, 0.1186, 0], ["O", "4a", 0.0351, 0.0651, 0.374], ["F", "4a", 0.1078, 0.3839, 0.4615]], "relaxed_in": "r²SCAN+rVV10", "starting_structure": "a calculated one from the Alexandria database"}, "values": {"band_gap_eV": 5.52, "gap_type": "indirect", "valence_top_at": "zone-boundary point k = (0.5, 0.5, 0)", "conduction_bottom_at": "near k = (0.44, 0, 0.11)", "least_direct_gap_eV": 5.57, "least_direct_gap_at": "near k = (0.43, 0, 0.04)", "band_gap_with_spin_orbit_eV": 5.48}, "ground_state": {"method": "r²SCAN+rVV10", "program": "dft", "energy_above_hull_meV_per_atom": 0, "band_gap_eV": 4.62, "magnetic_order": "none"}, "notes_on_the_results": {"notes": ["The gap with spin–orbit coupling is HSE06's, less the 0.04 eV that the coupling takes from the gap in r²SCAN on this structure.", "The remaining notes are on the crystal's structure and ground state.", "Learned potentials relaxed some other structures of this formula and put them higher, and DFT didn't calculate them, so one may still be lower."], "on_the_method": {"known_error": "In our tests on crystals other than halides to which it gave 4 to 6 eV, HSE06 missed 14 measured band gaps by 0.4 eV on average, nearly always too narrow, and 28 edges of absorption by as much, either way."}}, "run_times": {"this_property": ["HSE06 single point with band energies (6 atoms, 48 k-points, bands at 4 k-points): 10 s on 16 vCPUs (AMD EPYC).", "r²SCAN single point, 2 runs (6 atoms): 6 s (90 k-points) and 16 s (384 k-points) on 4 vCPUs (AMD EPYC).", "r²SCAN single point with band energies, 3 runs (6 atoms, 90 k-points): from 7 s (bands at 57 k-points) to 14 s (bands at 190 k-points) on 4 vCPUs (AMD EPYC), summing to 29 s.", "r²SCAN+SOC single point with band energies (6 atoms, 90 k-points, with a search for the band edges over many further k-points): 15 s on 16 vCPUs (AMD EPYC).", "Together these used 10 vCPU-minutes.", "Of these, the runs added for a study of the band edges with spin–orbit coupling (methods run: r²SCAN, r²SCAN+SOC) used 7.4 vCPU-minutes.", "A calculation may also rest on runs that weren't added for it."]}}